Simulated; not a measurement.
{"formula": "C14H14AgN5O3", "space_group": "P2/c", "property": "Bader charges", "method": {"name": "r²SCAN+rVV10, with Bader's analysis of the density", "program": "our DFT code", "known_error": "In our tests on over 100 crystals, our DFT code's and VASP's mean charges of an element differed by 0.01 e in the median, and by about 0.3 e at most, in perchlorates, where our DFT code's match a calculation with all the electrons."}, "notes": ["Sites are numbered by element in the order of the structure's list, and are given only where an element's atoms differ by 0.05 e or more.", "A Bader charge is not an oxidation state: in a salt it's usually smaller, and in an alloy it also counts how the atoms share the space.", "Our own script averages the atoms' charges, and gives any maximum of the density on a bond between two like atoms of a non-metal or metalloid to those atoms.", "The remaining notes are on the crystal's structure and ground state.", "r²SCAN+rVV10 puts Cu's and Ag's filled d levels too high, so such a compound's gap is typically 0.6 to 1.1 eV too narrow, and can close."], "values": {"mean_charges_e": {"Ag": 0.63, "C": 0.24, "O": -0.58, "N": -0.68, "H": 0.08}, "charges_of_unlike_sites_e": {"C1": -0.03, "C2": -0.01, "C3": 0.55, "C4": 0.52, "C5": 0.0, "C6": -0.06, "C7": 0.69, "N1": 0.87, "N2": -1.31, "N3": -0.81, "H1": 0.09, "H2": 0.02, "H3": 0.13, "H4": 0.07, "H5": 0.09, "H6": 0.09, "H7": 0.09}, "mean_basin_volumes_Å3": {"Ag": 23.0, "C": 10.0, "O": 15.9, "N": 11.9, "H": 6.2}}, "structure": {"cell": {"a": 6.353, "b": 7.897, "c": 14.896, "beta": 103.48}, "sites": [["Ag", "2e", 0, 0.1823, 0.25], ["C", "4g", 0.078, 0.2303, 0.5859], ["C", "4g", 0.0982, 0.3022, 0.9762], ["C", "4g", 0.1041, 0.2878, 0.0703], ["C", "4g", 0.2207, 0.1444, 0.458], ["C", "4g", 0.2394, 0.1516, 0.5523], ["C", "4g", 0.2692, 0.4055, 0.8466], ["C", "4g", 0.2732, 0.393, 0.9469], ["O", "2f", 0.5, 0.231, 0.25], ["O", "4g", 0.3482, 0.008, 0.7716], ["N", "2f", 0.5, 0.0734, 0.25], ["N", "4g", 0.05, 0.2108, 0.3975], ["N", "4g", 0.4194, 0.4574, 0.0137], ["H", "4g", 0.0918, 0.2351, 0.6597], ["H", "4g", 0.1157, 0.4612, 0.8098], ["H", "4g", 0.2395, 0.3393, 0.1209], ["H", "4g", 0.2814, 0.2794, 0.8177], ["H", "4g", 0.3422, 0.0856, 0.4279], ["H", "4g", 0.3799, 0.0989, 0.5996], ["H", "4g", 0.4006, 0.4847, 0.8356]], "relaxed_in": "r²SCAN+rVV10", "starting_structure": "a measured one from the Crystallography Open Database"}, "ground_state": {"method": "r²SCAN+rVV10", "program": "our DFT code", "energy_above_hull_meV_per_atom": 362, "magnetic_order": "none"}, "notes_on_the_results": {"notes": ["The remaining notes are on the crystal's structure and ground state.", "Its volume ends 6% smaller and its cell's b ends 6% shorter than in the measured structure from which it began. The calculation leaves out thermal and zero-point expansion."]}, "run_times": {"this_property": ["Our DFT code, r²SCAN+rVV10 single point with Bader charges (74 atoms, 60 k-points): 34 s on 16 vCPUs (AMD EPYC)."]}}